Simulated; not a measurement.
{"formula": "SrPtIrO6", "space_group": "P312", "property": "Mössbauer parameters", "of": {"nucleus": "193Ir"}, "method": {"name": "r²SCAN", "program": "dft", "known_error": "These runs use the DFT code's usual PAW data, as the ground state did."}, "notes": ["The hyperfine field rests on the calculated magnetic order, leaves out its orbital and dipolar parts, which can be as large, and isn't given as a value. It has hardly been tested at this nucleus, and may be several times off.", "Spin–orbit coupling is left out, which can move the gradients at and beside Pt and Ir. In our tests it moved some heavy elements' by next to nothing, and Bi's in Bi₂Se₃ by over half.", "The gradients are those of the magnetic state, whose order, uneven filling of the orbitals or slight distortion can give a site a gradient or an asymmetry that the structure's symmetry forbids.", "The gradient at Ir depends on how its open d shell is filled, which spin–orbit coupling, left out here, can change. In our tests on four salts of Fe with nearly degenerate d orbitals, the splittings were mostly 1.6 to 3 times too large.", "The remaining notes are on the crystal's structure and ground state.", "The magnetic orders were compared without spin–orbit coupling, which is strong on Ir, and can change which is lowest.", "r²SCAN can choose the wrong magnetic order, or give one to a crystal that really has none."], "caution": "The crystal's structure or ground state is in some doubt; see the notes after the results.", "structure": {"cell": {"a": 5.242, "c": 5.329}, "sites": [["Sr", "1a", 0, 0, 0], ["Pt", "1d", "1/3", "2/3", 0.5], ["Ir", "1f", "2/3", "1/3", 0.5], ["O", "6l", 0.3734, 0.0083, 0.6988]], "relaxed_in": "r²SCAN", "starting_structure": "a calculated one from the Alexandria database"}, "values": {"sites": {"Ir": {"isomer_shift_mm_per_s": 0.61, "quadrupole_splitting_mm_per_s": 1.84, "Vzz_1e21_V_per_m2": 11.9, "asymmetry": 0, "Vzz_axis": "along c", "contact_hyperfine_field_T": null}}}, "ground_state": {"method": "r²SCAN", "program": "dft", "energy_above_hull_meV_per_atom": 0, "magnetic_order": "antiferromagnetic"}, "notes_on_the_results": {"notes": ["The parameters are for atoms at rest. Velocities are for the γ ray of 73 keV. The splitting has the sign of eQVzz, for the ground level's tabulated quadrupole moment Q of +751 mb (Stone, IAEA, INDC(NDS)-0833, 2021).", "At Ir the calculation gives a contact hyperfine field of size 71.0 T.", "By Löwdin's projections in the DFT code, Ir's d orbitals hold 6.63 electrons, and dxy + dx²−y² − (dxz + dyz)/2 − dz² is +0.01, with z along the axis of Vzz. These counts move charge from anions to cations, so they compare only between sites with like neighbours, and to about 0.03 electron. A positive imbalance makes Vzz more positive, but uneven p orbitals, which aren't counted, often outweigh it.", "The isomer shift is against Ir metal, from the density at the nucleus by a straight line that is fitted to the measured shifts of 7 sites. So few sites make the known error itself unsure, and five of them are complex ions, which we calculated in salts of our own choice.", "The remaining notes are on the crystal's structure and ground state.", "Without a U, the gap in r²SCAN of a compound with moments on an open d shell can be several times too narrow."]}, "run_times": {"this_property": ["r²SCAN single point with electric field gradients (18 atoms, 196 k-points, spin-polarised): 50 s on 4 vCPUs (Intel Xeon).", "r²SCAN single point (18 atoms, 196 k-points, spin-polarised): 29 s on 16 vCPUs (AMD EPYC).", "Together these used 11 vCPU-minutes."]}}